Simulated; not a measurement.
{"formula": "Rb2PdF4", "space_group": "P4/mmm", "property": "lattice thermal conductivity", "of": {"temperature_K": 300}, "method": {"name": "the phonons' Boltzmann equation with three-phonon, four-phonon and isotope scattering, and wave-like tunnelling between branches, on forces from r²SCAN", "program": "The DFT code, phono3py 4.13 and FourPhonon 1.3, with our own scripts for the force constants", "known_error": "In our test of r²SCAN near 300 K on 7 crystals with such strongly damped phonons, it was typically a factor of 1.4 from the measured value, and mostly too low."}, "notes": ["The crystal is taken as perfectly ordered, and any mixing of its elements on one kind of site, as in a solid solution, would usually lower the conductivity, and greatly if their masses differ widely.", "The conductivity is a mean over directions, for the perfect lattice as it is at 0 K, whether or not that survives to this temperature.", "The force constants were fitted to the forces in 98 randomly displaced supercells, with Born charges found by perturbation theory with r²SCAN.", "The strongest bonds set the cubic forces' share, which says little of a loosely held atom.", "The carriers' medians are weighted by the heat that each mode carries, and that of the free path needn't be the product of the other two. These medians follow whichever modes still carry the heat, so more scattering can raise them.", "Branches are counted from the lowest at each wavevector.", "The phonons' mesh has 1,377 wavevectors, and a listed mode's share of the heat is that of all its equivalent wavevectors together. The modes nearest Γ also stand for the longer waves that the mesh misses, so their shares, and those of the lowest frequencies, depend on the mesh. The four-phonon rates are sampled at random, so the lifetime and share of a mode that is scattered mostly that way can be far off.", "Tunnelling between branches is in the conductivity, and is left out of the shares of the heat and of the medians.", "Wavevectors q are in the reciprocal axes of the conventional cell.", "The remaining notes are on the crystal's structure and ground state.", "In our tests on compounds of Rh, Ir, Pd, Pt or Au with oxygen or a halogen, the gap in r²SCAN was typically 30 to 50% narrower than HSE06's, which may itself be too wide."], "caution": "Some of these results are doubtful; see the notes after them.", "structure": {"cell": {"a": 6.313, "c": 3.664}, "sites": [["Rb", "2e", 0, 0.5, 0.5], ["Pd", "1a", 0, 0, 0], ["F", "4j", 0.2207, 0.2207, 0]], "relaxed_in": "r²SCAN", "starting_structure": "a calculated one, made by putting other elements into a structure from the Materials Project or the Crystallography Open Database and relaxing it with the learned potential PET-OMat"}, "values": {"conductivity_W_per_m_K": 1.0, "conductivity_by_axis_W_per_m_K": {"a": 1.0, "b": 1.0, "c": 1.1}, "isotopically_pure_conductivity_W_per_m_K": 1.0, "conductivity_in_100_nm_grains_W_per_m_K": 0.86, "frequency_below_which_heat_is_carried_in_100_nm_grains_cm-1": {"50%": 41, "90%": 114}, "percent_of_heat_by_the_lowest_three_branches_in_100_nm_grains": 72, "lattice_thermal_diffusivity_mm2_per_s": 0.58, "isochoric_heat_capacity_MJ_per_m3_K": 1.78, "heat_carriers": {"median_free_path_nm": 8.2, "median_speed_km_per_s": 1.6, "median_lifetime_ps": 4.8, "percent_of_heat_capacity_that_carries_half_the_heat": 1.5}, "frequency_below_which_heat_is_carried_cm-1": {"50%": 36, "90%": 102}, "percent_of_heat_by_frequency_cm-1": {"0 to 25": 35, "25 to 50": 33, "50 to 75": 15, "75 to 100": 7, "100 to 125": 3, "125 to 150": 1, "150 to 175": 0, "175 to 200": 0, "200 to 225": 0, "225 to 250": 1, "over 250": 5}, "percent_of_heat_by_branch": {"1": 19, "2": 27, "3": 31, "4": 4, "5": 4, "6": 3, "7 to 21": 13}, "modes_that_carry_the_most_heat": [{"branch": 2, "at": "q = (1/9, 0, 1/17)", "equivalent_wavevectors": 8, "frequency_cm-1": 13, "speed_km_per_s": 1.7, "lifetime_ps": 76, "percent_of_heat": 6.2}, {"branch": 3, "at": "q = (1/9, 0, 0)", "equivalent_wavevectors": 4, "frequency_cm-1": 19, "speed_km_per_s": 3.1, "lifetime_ps": 33, "percent_of_heat": 5.7}, {"branch": 3, "at": "q = (0, 0, 1/17)", "equivalent_wavevectors": 2, "frequency_cm-1": 16, "speed_km_per_s": 3.0, "lifetime_ps": 68, "percent_of_heat": 4.7}, {"branch": 3, "at": "q = (1/9, 0, 1/17)", "equivalent_wavevectors": 8, "frequency_cm-1": 24, "speed_km_per_s": 3.0, "lifetime_ps": 8.4, "percent_of_heat": 2.1}, {"branch": 3, "at": "q = (1/9, 1/9, 0)", "equivalent_wavevectors": 4, "frequency_cm-1": 25, "speed_km_per_s": 2.9, "lifetime_ps": 16, "percent_of_heat": 2.0}, {"branch": 2, "at": "q = (1/9, 1/9, 0)", "equivalent_wavevectors": 4, "frequency_cm-1": 16, "speed_km_per_s": 1.8, "lifetime_ps": 30, "percent_of_heat": 1.5}, {"branch": 3, "at": "q = (1/9, 1/9, 1/17)", "equivalent_wavevectors": 8, "frequency_cm-1": 29, "speed_km_per_s": 2.8, "lifetime_ps": 6.7, "percent_of_heat": 1.4}, {"branch": 1, "at": "q = (1/9, 1/9, 1/17)", "equivalent_wavevectors": 8, "frequency_cm-1": 16, "speed_km_per_s": 1.6, "lifetime_ps": 20, "percent_of_heat": 1.4}], "heat_capacity_weighted_anharmonic_linewidth_percent_of_frequency": 7.3, "cubic_forces_at_classical_thermal_displacements_percent_of_harmonic": 25, "four_phonon_percent_of_heat_carrying_phonons_scattering": 19, "tunnelling_percent_of_conductivity": 14}, "ground_state": {"method": "r²SCAN", "program": "dft", "energy_above_hull_meV_per_atom": 0, "magnetic_order": "none"}, "notes_on_the_results": {"notes": ["The conductivity would be 26% higher without four-phonon scattering, and 1% lower in the relaxation-time approximation.", "Our own correction for the longest sound waves, which phono3py's mesh samples poorly, gives 10% of the conductivity.", "The grains' walls are taken to scatter every phonon. The conductivity in grains includes 0.14 W/(m K) of tunnelling, which was calculated again with the walls' scattering added to the modes' widths.", "Tunnelling isn't calculated again for the mean values without four-phonon scattering and with one isotope of each element, but is held at 0.14 W/(m K).", "By the fitted force constants, the lowest optical mode at Γ is 75 cm⁻¹, moving the atoms mostly along c, with 100% of its kinetic energy on Rb; and the lowest mode of the waves that double the cell, at M, is 19 cm⁻¹, moving the atoms mostly perpendicular to c, with 87% of its kinetic energy on Rb and 13% on F. Under 40 cm⁻¹ the fit can be off by tens of cm⁻¹, and can hide a weak instability. A mode can be low because its atoms are heavy, so these shares needn't show which atom is held most loosely.", "At 300 K its phonons are strongly damped. Heat then also shifts their frequencies, which is left out, and can change the value by a third or more.", "A separate calculation of its harmonic spectrum, by frozen waves, found no imaginary mode at its own wavevectors."]}, "run_times": {"this_property": ["Drawing of randomly displaced supercells: 1 s on 4 vCPUs (Intel Xeon).", "r²SCAN single point, 102 runs: from 6 s (21 atoms, 2×2×2 k-mesh) to 34 s (35 atoms, 2×2×2 k-mesh) on 4 vCPUs, summing to 28 min.", "r²SCAN DFPT permittivity and Born charges with their ground state (7 atoms, 90 k-points, further k-points of its own for the field's response): 29 s on 4 vCPUs (Intel Xeon).", "phono3py and FourPhonon, phonon Boltzmann transport with three-phonon scattering and randomly sampled four-phonon processes, after a fit of force constants to given forces (7 atoms, 1,377 three-phonon q-points): 2.3 min on 16 vCPUs (AMD EPYC).", "Together these used 2.5 vCPU-hours."]}}